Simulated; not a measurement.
{"property": "binding of a point defect to a dislocation", "host": "CdTe", "host_structure": "zinc-blende", "dislocation": "30° Shockley partial", "burgers_vector": "1/6⟨112⟩, 2.68 Å long", "line": "⟨110⟩", "glide_plane": "{111}", "core": "Te core", "form": "another bonding, which relaxed from the start 'glide set, with its core atoms paired along the line'", "defect": "P in place of Te", "series": ["Substitutes for Te, and its vacancy, at the 30° Shockley partial (Te core) in CdTe, by defect", "P in place of Te at the dislocations of CdTe, by dislocation"], "definition": "The defect's energy in the perfect crystal less that at its best place found at the core, each over the same cell without it, so that a positive value means attraction. The defect is defined by the atoms added and removed, and may take any shape. The main value has the Fermi level 57% of the way up each method's own gap, which is about as near to the middle as the clean cores stay neutral in HSE06, and on each side the charge that HSE06 makes stable there, among those found. The cores' own bands keep their filling.", "cell": "A periodic cell of 576 atoms, 18.5 Å long along the line, has two straight dislocations of opposite sign, joined by a ribbon of intrinsic stacking fault. Each lies 22 Å from the nearest other, and the cell was strained to cancel its mean stress, except along the line. The two cores are chemically unlike, and can carry opposite charges, which shifts each one's electrostatic potential. One dislocation takes the defect.", "method": "Plane-wave PAW DFT in our DFT code, at 0 K, with no vibrations or spin–orbit coupling. Every run has a cutoff of 330 eV (the middle of its fade, and below the program's default for many elements), with our DFT code's larger frozen core for Cd and Te, and Gaussian smearing of 0.01 eV. r²SCAN relaxed the structures, at its own lattice. The values in HSE06 and a dielectric-dependent r²SCAN hybrid (13.3% exact exchange, which is 1/ε∞ in r²SCAN) are single points on those. Each supercell's energy follows our DFT code's search for lower electronic states, magnetic ones included. The reference is a perfect supercell of 576 atoms with the same length along the line. Forces are under 0.02 eV/Å, at the k-point (¼, ¼, ¼). Charged cells have Kumagai and Oba's correction, with r²SCAN's static permittivity (a mean of 10.7), and the two cells are aligned by the potential at the atoms farthest from the cores. A charge counts only where our own test finds its carriers bound to the defect, and not spread through the cell or along a core. A carrier that only a hybrid's own relaxation would trap is missed.", "search": "At the core the learned potential PET-MAD made 68 relaxations, from unlike sites and from random leaps. At each charge of the main search another learned potential relaxed 48 starts. DFT relaxed 35 structures: the lowest of those and some sites picked for their strain or bonding, and at other charges its own lowest and some with a bond opened, and some for their likeness to the crystal's best. The perfect crystal was searched likewise, with 9 in DFT.", "known_errors": "This kind of calculation missed its small check against measurements. In Si, r²SCAN binds neutral O 44% and neutral B 90% more strongly than measured, and neutral Au 53% more weakly, though measurements average over sites. A weaker check of sites, mostly against images of nitride alloys, passed with 9 of 10: in eight cases in GaN, AlN and diamond (four from one experiment) r²SCAN puts the solute on the observed side of the core, as its size alone would, and in GaN it picks the dislocation that gathers more Al, but not the one that gathers more Mg. Binding energies in other hosts, and the charge levels, are unchecked. In 15 repeats, a cell with 1.8 times the atoms changed r²SCAN's binding by 0.025 eV (3%) on average, and by up to 0.08 eV (20%) for a charged dopant in GaAs. In 5, a longer line changed it by 0.016 eV (1%) on average. In 29 random cases, two searches from different seeds, one twice as wide and neither with exchanges of atoms, gave main values within 0.05 eV in 25. For a vacancy and an interstitial in SiC they differed by 0.6 and 0.7 eV (19 and 66%). In 6 cases the energy at some charge differed by over 0.1 eV, so the other charges and the levels are less sure. On 67 bindings in 14 semiconductors, r²SCAN in VASP differed by 0.024 eV (2%) on average, and at most by 0.18 eV (43%), for Cu in InP. That leaves out five in which VASP ended in another spin state, and those in which it gave no value. In 58 tests of r²SCAN, PBEsol and RPBE on small cells, these settings gave forces within 0.5% of those at 600 eV with the default cores.", "doubts": ["A charged defect's binding here includes the electrostatic potential of a charged line, which depends on the distance to the other core, and in a real crystal on its screening."], "charge": {"at_the_core": 1, "in_the_perfect_crystal": -1}, "binding_energy_eV": {"r²SCAN": 0.35, "HSE06": 0.63, "dielectric-dependent r²SCAN hybrid": 0.39}, "agreement": "All find attraction. They span 0.28 eV, or 61% of their mean size.", "by_charge": {"+3": {"r²SCAN at the core": "1 Te + 3 Cd at 2.54–2.57 Å, 0.0 μB, but not stable while the clean core is neutral, so the core itself may hold these carriers", "r²SCAN in the perfect crystal": "leaves holes in a band"}, "+2": {"r²SCAN at the core": "3 Cd + 1 Te at 2.54–2.60 Å, 1.0 μB, but not stable while the clean core is neutral, so the core itself may hold these carriers", "r²SCAN in the perfect crystal": "not calculated"}, "+1": {"r²SCAN at the core": "3 Cd + 1 Te at 2.54–2.60 Å, 0.0 μB", "r²SCAN in the perfect crystal": "3 Cd + 1 Te at 2.52–2.59 Å, 0.0 μB, and metastable, as freeing carriers to a band gains 0.39 eV"}, "0": {"r²SCAN at the core": "4 Cd at 2.50–2.54 Å, 1.0 μB, and metastable, as freeing carriers to a band gains 0.14 eV", "r²SCAN in the perfect crystal": "leaves holes in a band"}, "−1": {"r²SCAN at the core": "4 Cd at 2.49–2.52 Å, 0.0 μB", "r²SCAN in the perfect crystal": "4 Cd at 2.50–2.51 Å, 0.0 μB", "binding_eV": {"r²SCAN": -0.2, "HSE06": -0.21}}}, "charge_levels": {"about": "Transitions between the charges that count, in eV above the perfect crystal's valence edge, so with no shallow, hydrogen-like ones. HSE06 has only the charges that r²SCAN makes stable, or nearly so, in or near its gap, at the core or in the crystal. The core's are given only within the window in which the clean core stays neutral, as judged by the clean array's bands and by opening or forming a bond to trap two carriers, with like trials of one. Here it's narrowed by a deeper trap, which separate runs found by relaxing a guest's charged form without the guest.", "r²SCAN": {"crystal's_gap": 1.17, "in_the_perfect_crystal": "none found", "window": [0.55, 1.12], "at_the_core": {"+1/−1": 0.94}, "binding_eV_with_the_Fermi_level_at_the_window's_ends": [0.59, -0.2]}, "HSE06": {"crystal's_gap": 1.52, "in_the_perfect_crystal": {"+1/−1": 0.13}, "window": [0.86, 1.46], "at_the_core": {"+1/−1": 1.28}, "binding_eV_with_the_Fermi_level_at_the_window's_ends": [0.64, -0.21]}}, "by_place": {"about": "r²SCAN's binding at each unlike place that it relaxed, with the charge −1 there and in the perfect crystal. It leaves out 2 where the defect didn't hold that charge or the other dislocation changed, which may be lower.", "columns": ["x from the core's middle (Å)", "y", "the clean site's volume (% over the crystal's)", "nearest atoms", "binding (eV)"], "rows": [[-10.2, -11.7, 0.0, "4 Cd at 2.50–2.51 Å", -0.01, "between the dislocations"], [-4.8, -4.1, -1.7, "4 Cd at 2.49–2.52 Å", -0.2], [5.6, -0.4, -1.1, "4 Cd at 2.49–2.51 Å", -0.21], [-4.8, -4.1, -1.9, "4 Cd at 2.49–2.52 Å", -0.22], [-6.0, -0.3, -1.0, "4 Cd at 2.49–2.51 Å", -0.22], [-0.9, -4.2, -2.3, "4 Cd at 2.48–2.52 Å", -0.32], [-0.3, 3.3, 3.0, "4 Cd at 2.51–2.56 Å", -0.39], [1.6, -0.4, 6.8, "4 Cd at 2.48–2.57 Å", -0.51]]}, "structures_in_r²SCAN": {"about": "Of the main states. Atoms are given in Å from the guest, with z along the line, and at the core y normal to {111}. The crystal's nearest neighbours are 2.84 Å apart. A Löwdin charge depends on its basis, and suits only a comparison of the two places.", "clean_core": {"period_ang": 9.27, "in_9.27_ang_of_line": {"rings_of_3_4_5_or_7_atoms": {"4": 1}, "atoms_without_their_four_usual_neighbours": {"Te bonded to 3 Cd": 2}}, "shortest_and_longest_bonds_ang": {"Cd–Te": [2.76, 2.94]}, "least_and_greatest_bond_angle_deg": [84, 134]}, "at_the_core": {"ang_from_the_core's_middle": 1.9, "side": "the extra half-plane's (compressed)", "clean_site's_Voronoi_volume_percent_over_the_crystal's": 6.8, "clean_site's_neighbours": {"Cd": 3}, "electron's_potential_energy_at_the_clean_site_over_the_far_atoms'_eV": 0.78, "nearest_atoms": "3 Cd + 1 Te at 2.54–2.60 Å", "ang_off_its_site": 1.71, "host_atoms_that_moved_over_0.3_bonds": 1, "Lowdin_charge_e": -0.94, "moment_added_to_the_cell_muB": 0.0, "charge_correction_eV": 0.07, "atoms": ["P 0.00 0.00 0.00", "Cd -2.26 1.11 -0.33", "Te 0.03 0.04 2.55", "Cd 0.02 -2.46 -0.73", "Cd 2.13 1.05 -1.05", "Te 4.03 0.12 0.88", "Cd 2.62 1.09 3.12", "Te 1.48 -3.80 1.29", "Te -3.94 0.20 1.79", "Cd 0.10 -2.71 3.49", "Te -2.04 3.95 0.07", "Te -2.60 -3.59 -0.63", "Te -3.67 0.21 -2.67", "Te 2.07 3.83 -1.87", "Te 1.21 -3.40 -3.22", "Cd 0.68 4.83 0.38", "Cd 4.06 -2.69 1.12", "Cd -2.66 1.09 4.13", "Cd -3.95 -2.64 1.68", "Te 3.62 0.27 -3.53"]}, "in_the_perfect_crystal": {"nearest_atoms": "4 Cd at 2.50–2.51 Å", "ang_off_its_site": 0.0, "host_atoms_that_moved_over_0.3_bonds": 0, "Lowdin_charge_e": -1.4, "moment_added_to_the_cell_muB": 0.0, "charge_correction_eV": 0.05, "atoms": ["P 0.00 0.00 0.00", "Cd 0.00 -2.50 0.00", "Cd 2.36 0.83 0.00", "Cd -1.18 0.83 -2.05", "Cd -1.18 0.83 2.05", "Te 2.66 3.71 0.00", "Te 1.31 -3.75 2.27", "Te -3.95 0.01 2.30", "Te -1.33 3.71 -2.31", "Te -1.33 3.72 2.31", "Te 3.97 0.01 -2.27", "Te -3.95 0.01 -2.31", "Te 3.97 0.01 2.27", "Te 1.31 -3.75 -2.27", "Te -2.62 -3.75 0.00", "Te -0.03 0.02 4.58", "Te -0.03 0.01 -4.58"]}}, "run_times": ["r²SCAN relaxation of the host alone in the dipole's cell, with a search for lower electronic states, in our DFT code (576 atoms): 81 s on one H200.", "a search of a defect's sites and shapes, with the learned potential PET-MAD, 2 runs (576 atoms): 233 to 350 s each on 16 vCPUs (AMD EPYC 9755).", "r²SCAN relaxation of the defect in the dipole's cell, with a search for lower electronic states, in our DFT code, 35 runs (576 atoms): 72 to 502 s each on one H100.", "relaxations with a learned potential, and not DFT, 9 runs (576 atoms): 4 to 16 s each on one shared H100.", "r²SCAN relaxation of the host after the guest has left, in the dipole's cell, with a search for lower electronic states, in our DFT code, 10 runs (576 atoms): 86 to 122 s each on one H100.", "HSE06 single point of the defect in the dipole's cell, with a search for lower electronic states, in our DFT code, 4 runs (576 atoms): 163 to 190 s each on one H100.", "HSE06 single point of the host alone in the dipole's cell, with a search for lower electronic states, in our DFT code (576 atoms): 143 s on one H200.", "r²SCAN relaxation of carriers that the clean core traps, in the dipole's cell, with a search for lower electronic states, in our DFT code, 7 runs (576 atoms): 87 to 180 s each on one H100.", "HSE06 single point of carriers that the clean core traps, in the dipole's cell, with a search for lower electronic states, in our DFT code, 3 runs (576 atoms): 159 to 165 s each on one H100.", "dielectric-dependent r²SCAN hybrid single point of the defect in the dipole's cell, with a search for lower electronic states, in our DFT code (576 atoms): 247 s on one H100.", "dielectric-dependent r²SCAN hybrid single point of the host alone in the dipole's cell, with a search for lower electronic states, in our DFT code (576 atoms): 204 s on one H200.", "r²SCAN relaxation of the host alone in the perfect supercell, with a search for lower electronic states, in our DFT code (576 atoms): 61 s on one H100.", "r²SCAN relaxation of the defect in the perfect supercell, with a search for lower electronic states, in our DFT code, 9 runs (576 atoms): 70 to 136 s each on one H100.", "HSE06 single point of the defect in the perfect supercell, with a search for lower electronic states, in our DFT code, 2 runs (576 atoms): 164 to 175 s each on one H100.", "HSE06 single point of the host alone in the perfect supercell, with a search for lower electronic states, in our DFT code (576 atoms): 135 s on one H200.", "dielectric-dependent r²SCAN hybrid single point of the defect in the perfect supercell, with a search for lower electronic states, in our DFT code (576 atoms): 238 s on one H100.", "dielectric-dependent r²SCAN hybrid single point of the host alone in the perfect supercell, with a search for lower electronic states, in our DFT code (576 atoms): 201 s on one H200."]}